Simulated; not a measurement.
{"material": "amorphous Si₅₆Mg₃₆Al₈ oxide", "nominal_atomic_percent": {"Al": 3.08, "Mg": 13.85, "O": 61.54, "Si": 21.54}, "how_its_cells_were_made": "The learned potential PET-MAD-S 1.6 cooled 6 melts of about 100 atoms (starting temperature 3600 to 4100 K) at 79 to 90 K/ps, with its pressure corrected to DFT's, to 45% of their starting temperature, and then to 300 K in a few ps. VASP, in r²SCAN+rVV10 without spin, then relaxed each glass's atoms and volume at 0 K. Springs kept the hot anions from pairing. So fast a quench leaves more disorder than a real glass has, and the composition may really crystallise or unmix.", "cell": "Number 2 of 6. One cell's values scatter about the glass's.", "atoms_in_the_cell": {"Al": 2, "Mg": 14, "O": 61, "Si": 22}, "structure": {"method": "A learned potential's quench, last relaxed in r²SCAN+rVV10 by our DFT code.", "cubic_cell_side_angstrom": 10.818, "positions_angstrom": {"Al": [[9.8, 5.1, 2.81], [9.16, 1.73, 5.96]], "Mg": [[7.23, 3.64, 2.52], [9.58, 8.67, 6.35], [0.14, 6.04, 9.16], [8.67, 4.08, 8.12], [10.32, 8.99, 9.75], [0.23, 5.13, 5.73], [6.51, 9.57, 6.41], [1.32, 8.18, 4.06], [10.81, 1.32, 8.5], [4.9, 2.38, 1.23], [5.48, 5.13, 0.04], [7.02, 6.96, 4.58], [5.97, 5.28, 7.6], [3.22, 1.21, 9.94]], "O": [[7.61, 6.02, 8.41], [9.27, 4.91, 6.32], [7.79, 8.52, 7.38], [1.97, 4.81, 9.96], [5.11, 6.39, 3.8], [4.62, 0.55, 0.28], [0.33, 4.45, 3.73], [1.29, 9.69, 9.39], [6.44, 1.85, 2.49], [10.69, 1.43, 5.11], [9.95, 7.5, 8.11], [8.29, 5.14, 3.8], [1.89, 4.25, 5.73], [3.6, 1.83, 6.15], [5.95, 8.94, 10.75], [5.6, 0.24, 6.97], [9.8, 4.56, 9.69], [4.49, 5.48, 9.06], [8.99, 4.15, 1.53], [5.74, 10.09, 2.25], [7.89, 8.45, 1.71], [5.66, 8.17, 5.41], [0.98, 6.95, 5.65], [2.43, 2.53, 3.78], [3.19, 8.22, 4.12], [7.1, 1.18, 9.39], [1.94, 6.25, 8.02], [9.51, 2.36, 7.53], [6.78, 10.69, 4.43], [0.04, 7.18, 10.63], [10.33, 9.19, 1.22], [3.23, 0.12, 8.19], [2.17, 0.13, 4.77], [6.73, 5.27, 5.76], [2.4, 8.67, 7.1], [3.14, 2.82, 0.48], [8.29, 8.11, 9.97], [9.22, 2.2, 10.55], [2.9, 5.0, 3.32], [6.77, 3.52, 8.09], [3.64, 9.09, 1.08], [9.02, 10.5, 3.09], [1.64, 7.72, 1.84], [8.73, 10.76, 5.89], [9.56, 10.78, 9.25], [2.84, 7.26, 10.19], [0.5, 3.51, 0.77], [4.44, 0.94, 3.79], [8.32, 8.48, 4.73], [8.23, 10.81, 0.65], [4.65, 2.07, 8.64], [5.97, 3.25, 10.6], [5.32, 4.32, 2.14], [10.21, 6.76, 2.47], [0.87, 0.03, 7.09], [8.08, 2.87, 5.08], [0.12, 9.44, 5.01], [3.96, 6.36, 1.4], [1.47, 2.15, 9.51], [6.73, 6.41, 0.55], [3.7, 6.61, 6.13]], "Si": [[6.17, 2.51, 9.18], [1.95, 9.93, 7.99], [8.3, 10.07, 4.47], [8.3, 7.45, 8.44], [8.5, 0.8, 10.1], [5.01, 9.92, 0.83], [8.06, 4.47, 5.33], [0.08, 7.63, 1.31], [2.25, 7.11, 6.65], [3.17, 1.39, 4.64], [9.8, 3.63, 0.19], [7.15, 7.9, 0.34], [2.97, 5.92, 9.29], [4.35, 1.04, 7.36], [8.85, 9.75, 1.68], [0.68, 0.09, 5.41], [1.79, 3.3, 10.61], [3.03, 7.63, 0.94], [4.32, 5.45, 2.72], [1.9, 4.02, 4.17], [4.35, 7.47, 4.86], [5.9, 0.53, 3.25]]}}, "density": {"method": "The volume that VASP's r²SCAN+rVV10 gave after the learned potential's quench.", "known_error": "It was 4% from the measured density (root mean square) in 45 oxide glasses and dense films.", "g_per_cm3": 2.61}, "thermal_conductivity": {"method": "Calculated by the harmonic theory of Allen and Feldman, in r²SCAN+rVV10 without spin, by our plane-wave PAW DFT code. That relaxed the cell's atoms again at its volume, to 0.003 eV/Å, and found its force constants by perturbation theory, at 500 eV and Γ. They were interpolated to 4×4×4 wavevectors, with the long-ranged forces of the Born charges. A mode's diffusivity sums its couplings to the others by the heat flux, and we gave that sum's delta function a Gaussian's standard deviation of 1.4 meV, which is four spacings of the lower half of the modes. The modes have Bose–Einstein statistics, and the structure is frozen at every temperature. Anharmonicity, the long free paths of sound waves, any electrons' heat and a film's interfaces are left out.", "known_error": "It usually reads low, and it failed its check on films. For about 55 bulk oxide glasses at room temperature, it gave a median 0.8 of the measured value, and 0.65 to 1.1 for eight in ten. About a quarter of those were measured as diffusivities, which we multiplied by our own heat capacities. For 19 oxide and nitride films the median was 0.8 too, but that range was 0.5 to 1.6, and it predicted the changes between one laboratory's films no better than assuming none. In–Zn and In–Ga–Zn oxides read 0.45 to 0.75, and no oxide of Hf or Zr could be checked. Other temperatures are nearly unchecked, and the cold values can be much lower still, as Si₃N₄'s was at 100 K.", "at_300_k_w_per_m_k": 0.998, "along_x_y_and_z_at_300_k_w_per_m_k": [1.03, 1.05, 0.914], "by_temperature_w_per_m_k": {"100 K": 0.471, "150 K": 0.68, "200 K": 0.825, "250 K": 0.925, "300 K": 0.998, "400 K": 1.09, "500 K": 1.15, "600 K": 1.19}}, "dielectric_response": {"method": "Perturbation theory in r²SCAN+rVV10 by our DFT code, on a shifted 2×2×2 mesh, with the ions' part from the harmonic modes at Γ. One soft mode can dominate that part in a cell.", "known_error": "These weren't themselves checked against measurements. In 356 oxide cells both constants were a median 2% above those of a method in VASP, whose static constant erred by about 25% against measured oxides. That one was 1.6 to 1.8 times too high for five of nine films with much La or Zr, and only 0.4 to 0.6 of the four highest measured constants, those of Nb₂O₅, SrTa₂O₆, LaLuO₃ and a bismuth borate.", "electronic_dielectric_constant": 2.44, "static_dielectric_constant": 6.52, "mean_born_charges_e": {"Al": 2.66, "Mg": 2.03, "O": -1.68, "Si": 3.11}}, "run_times": ["r²SCAN+rVV10 relaxation, perturbation theory with a field and Allen–Feldman sums in our DFT code (99 atoms): 492 s on 16 vCPUs (Intel Xeon)."]}